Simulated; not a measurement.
{"formula": "Ca4Mn3O10", "space_group": "Pbca", "property": "magnetic ground state among collinear orders", "method": {"name": "r²SCAN+U (U = 1.7 eV on Mn)", "program": "dft", "known_error": "On oxides and halides with a U in our tests, it told rightly whether a magnet has a net moment or is an antiferromagnet in 158 of 184, missed measured ordered moments by 0.3 μB on average, and gave an order to 10 of 11 that really have none. Its competing phases and elements may have used one too. Put on one zero, their energies agreed within 0.13 meV per atom in nine of ten, but about one magnetic run in fifty ended in another state."}, "notes": ["The moments are spins alone, and a site's is that within a sphere whose radius is about 0.4 of its atom's shortest bond.", "A label such as Mn1 counts that element's sites, in the structure's order.", "In our tests on oxides, the gap in r²SCAN with a U missed measured ones by 0.5 eV on average, and was about as often too wide as too narrow."], "caution": "Some of these results are doubtful; see the notes after them.", "structure": {"cell": {"a": 5.251, "b": 5.259, "c": 26.726}, "sites": [["Ca", "8c", 0.0063, 0.025, 0.2959], ["Ca", "8c", 0.0049, 0.5354, 0.9307], ["Mn", "4a", 0, 0, 0], ["Mn", "8c", 0.0009, -0.0012, 0.1405], ["O", "8c", 0.044, 0.0073, 0.7893], ["O", "8c", 0.0638, 0.0097, 0.0697], ["O", "8c", 0.21, 0.2105, 0.4904], ["O", "8c", 0.2136, 0.212, 0.3683], ["O", "8c", 0.215, 0.2171, 0.6483]], "relaxed_in": "r²SCAN+U (U = 1.7 eV on Mn)", "starting_structure": "a calculated one from the Materials Project"}, "values": {"magnetic_order": "antiferromagnetic", "kind_of_order_is_decided_in_this_method": true, "net_moment_μB_per_formula_unit": 0.0, "site_moments_μB": {"Mn1": [2.53, -2.53], "Mn2": [2.52, -2.52]}, "list_of_orders": [{"order": "the ground state's order (spins opposed in all of the Mn2–Mn2 pairs at 3.72 Å, all of the Mn1–Mn1 pairs at 3.72 Å and all of the Mn1–Mn2 pairs at 3.76 Å)", "energy_meV_per_magnetic_atom": -21}, {"order": "spins opposed in all of the Mn2–Mn2 pairs at 3.72 Å, all of the Mn1–Mn1 pairs at 3.72 Å and 3/4 of the Mn1–Mn2 pairs at 3.76 Å", "energy_meV_per_magnetic_atom": -19.8}, {"order": "spins opposed in all of the Mn2–Mn2 pairs at 3.72 Å, all of the Mn1–Mn1 pairs at 3.72 Å and half of the Mn1–Mn2 pairs at 3.76 Å", "energy_meV_per_magnetic_atom": -19.4}, {"order": "parallel spins", "energy_meV_per_magnetic_atom": 0}]}, "ground_state": {"method": "r²SCAN+U", "program": "dft", "energy_above_hull_meV_per_atom": 7}, "notes_on_the_results": {"notes": ["By their coarse meshes of k-points, the list's energies can be several meV off.", "Spins are opposed in all of the Mn1–Mn1 pairs at 3.72 Å and in all of the Mn2–Mn2 pairs at 3.72 Å. The pairs that O bridges at over 140° are Mn–O–Mn at 3.72 Å (156 to 160°) and 3.76 Å (160°), all opposed.", "This is the lowest state found from 40 collinear starts. The list's distances and energies, per Mn, are from rougher runs with fewer k-points, on the structure relaxed from parallel spins. With the two compared states relaxed and with the full k-points, this state lies 24 meV per Mn below parallel spins. The list leaves out further states, from −18.6 up."]}}